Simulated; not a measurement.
{"material": "amorphous W₆₁Si₁₇Zr₁₃Ti₉", "nominal_atomic_percent": {"Si": 17.0, "Ti": 9.0, "W": 61.0, "Zr": 13.0}, "how_its_cells_were_made": "The learned potential PET-MAD-S 1.6 cooled 6 melts of about 100 atoms (starting temperature 3000 to 3600 K) at 33 to 40 K/ps, with its pressure corrected to DFT's, to 45% of their starting temperature, and then to 300 K in a few ps. VASP, in r²SCAN at one k-point, without spin, then relaxed each glass's atoms and volume at 0 K. So fast a quench leaves more disorder than a real glass has, and the composition may really crystallise or unmix.", "cell": "Number 6 of 6. One cell's values scatter about the glass's.", "atoms_in_the_cell": {"Si": 17, "Ti": 9, "W": 61, "Zr": 13}, "structure": {"method": "A learned potential's quench, relaxed in r²SCAN by VASP.", "cubic_cell_side_angstrom": 11.865, "positions_angstrom": {"Si": [[3.34, 3.42, 6.33], [0.95, 7.95, 8.98], [9.31, 2.39, 10.58], [8.22, 9.12, 11.43], [2.97, 7.29, 5.67], [7.3, 9.07, 7.03], [0.6, 0.59, 9.28], [5.41, 0.79, 4.25], [1.41, 10.44, 5.97], [6.73, 3.78, 7.33], [3.53, 4.91, 9.66], [11.7, 4.16, 8.21], [9.68, 5.9, 1.35], [4.81, 0.35, 0.08], [3.45, 2.21, 1.59], [6.35, 5.81, 0.75], [2.92, 10.35, 0.48]], "Ti": [[9.63, 8.37, 6.3], [5.03, 6.87, 3.53], [2.38, 0.81, 11.14], [1.13, 1.43, 1.61], [8.26, 6.55, 10.81], [7.41, 7.95, 1.95], [0.7, 10.42, 1.45], [4.9, 1.51, 6.81], [4.02, 10.07, 10.16]], "W": [[1.7, 5.86, 7.43], [2.59, 6.43, 2.11], [11.22, 0.51, 11.68], [2.74, 11.58, 8.21], [6.87, 1.67, 11.2], [2.9, 8.97, 7.56], [4.75, 1.02, 9.5], [11.44, 9.51, 4.07], [8.31, 4.9, 5.45], [2.25, 3.85, 0.06], [10.71, 0.31, 2.66], [3.77, 11.2, 5.48], [1.08, 5.59, 10.13], [8.82, 1.15, 1.09], [4.64, 2.99, 11.37], [11.76, 7.68, 2.21], [3.36, 7.38, 9.7], [4.0, 6.03, 11.86], [10.21, 1.36, 8.35], [1.39, 10.1, 10.32], [0.5, 8.06, 6.28], [8.77, 8.73, 9.07], [0.96, 4.01, 5.6], [9.65, 7.23, 3.73], [10.38, 2.97, 6.05], [7.89, 0.27, 3.52], [4.4, 8.66, 1.45], [7.32, 1.51, 8.61], [4.51, 4.42, 2.11], [8.71, 11.69, 10.58], [5.33, 10.8, 7.79], [8.61, 9.65, 3.82], [11.81, 2.23, 3.94], [10.69, 3.06, 1.23], [8.6, 11.2, 7.88], [3.15, 2.09, 4.09], [1.29, 11.72, 3.88], [7.95, 1.92, 6.02], [3.67, 11.66, 2.41], [10.62, 6.8, 8.59], [10.72, 4.73, 3.61], [8.11, 3.88, 0.54], [1.63, 3.9, 2.74], [0.84, 6.45, 4.28], [8.96, 2.68, 3.52], [7.65, 5.21, 2.8], [5.58, 8.26, 8.72], [6.42, 10.78, 10.18], [5.96, 7.98, 11.29], [5.1, 8.69, 5.87], [10.17, 4.79, 10.68], [5.65, 9.83, 3.61], [9.13, 3.94, 8.29], [1.88, 8.04, 0.14], [7.3, 7.48, 4.89], [10.64, 5.75, 6.2], [0.32, 5.4, 0.87], [0.16, 2.84, 10.68], [3.19, 5.11, 4.53], [6.86, 11.24, 5.73], [10.65, 10.18, 10.43]], "Zr": [[1.24, 1.28, 6.44], [2.58, 9.07, 3.69], [7.75, 6.42, 7.77], [6.75, 10.79, 1.15], [6.14, 2.11, 2.07], [10.16, 0.0, 5.43], [11.52, 10.24, 7.87], [5.74, 3.76, 4.74], [2.42, 2.79, 8.79], [9.82, 9.98, 1.41], [10.96, 7.63, 11.32], [6.23, 4.69, 9.91], [4.68, 5.81, 7.17]]}}, "density": {"method": "The volume that VASP's r²SCAN gave after the learned potential's quench.", "known_error": "Against 31 measured amorphous metals it was 3% high on average, and its root-mean-square error in a change was 9%.", "g_per_cm3": 13.2}, "resistivity": {"method": "Calculated by the Kubo–Greenwood formula, in r²SCAN without spin, by our plane-wave PAW DFT code, at 500 eV on a shifted 3×3×3 mesh. The formula's delta function is broadened to a half-width of 0.1 eV at 1/e of its height. The conductivity is averaged over the axes. The structure is VASP's relaxed one, with no thermal motion, so the temperature enters only by the Fermi function. Spin–orbit coupling, localisation beyond the cell, and a real sample's impurities, voids and surfaces are left out.", "known_error": "It narrowly missed our bar on 93 measured amorphous metals with under 40% of Mn, Fe and Co. It was about 10% low on average, and the root-mean-square error of the logarithm was 26% (32% among films), against 53% for one constant. By a split made afterwards, the 71 that are based on transition metals give 21% against 28%, with 83% of clearly different pairs in the right order, where our bar is 85%. All ten that measure over 300 µΩ cm came out at 0.4 to 0.7 of that. Only one of the 93 held nitrogen, and none was a boride or phosphide of an early transition metal.", "at_300_k_microohm_cm": 174.0, "at_other_broadenings_microohm_cm": {"0.05 eV": 179.0, "0.2 eV": 170.0, "0.4 eV": 160.0}, "notes_on_the_results": {"cautions": ["Among the checked alloys that were calculated at 100 to 200 µΩ cm, one constant did as well as this method (22%), so a small difference from another such alloy may not be real."]}}, "density_of_states": {"method": "Our sums over the same levels, in r²SCAN without spin, by our plane-wave PAW DFT code, each broadened by exp(−x²/s²) with s = 0.15 eV, and counting both spins.", "known_error": "It wasn't checked against measurements. A measured Sommerfeld coefficient is larger than the bare one, by the electrons' coupling to vibrations and spins.", "at_the_fermi_level_per_ev_and_atom": 0.61}, "run_times": ["r²SCAN ground state and Kubo–Greenwood sums in our DFT code (100 atoms): 263 s on 16 vCPUs (AMD EPYC)."]}